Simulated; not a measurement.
{"material": "amorphous SiO₂/largely crystalline HfO₂ with an oxide layer of 75% Sr and 25% Mo", "family": "dipole layers between amorphous silica and largely crystalline hafnia", "design": {"dopant": "Sr", "codopant": "Mo", "share": 25}, "added_cations_1e14_per_cm2": {"Mo": 1.81, "Sr": 5.44}, "method": "Learned potentials made this structure. NEP89 quenched the two films, and PET-MAD relaxed them, and then, with every mass set to 25 u, melted the middle of the stack at 5000 K, held it at 3200 K for 4.5 ps, cooled it to 1400 K in 9 ps and then to 100 K, and relaxed it. r²SCAN at 500 eV (PAW, Γ point, dipole correction) then relaxed it for up to 12 steps, towards 0.12 eV/Å. Atoms tagged 0 stayed where the potentials put them, and those tagged 2 moved as one body. The undoped stacks' and crystalline oxides' values were calculated beforehand in the DFT code, with the same PAW files. A threshold shift is the vacuum step of a blank, which is the same stack with a layer of HfO₂, less this stack's.", "check_against_measurements": "This method missed its check: for six elements, differences between mean shifts were 0.32 V off, where 0.25 was allowed and predicting no change gives 0.44. That supports a large change's direction, and not its size. The other quantities are unchecked. No measured shift was compared for Mo. Measured with Sr alone, in other stacks: the most negative of five caps of unknown dose (Kirsch et al., Applied Physics Letters, 2008), whose shifts were 0.25 to 0.6 V in size (Sivasubramani et al., VLSI Symposium 2007).", "limits": "There is no silicon channel, gate metal or fixed charge, and the layer was put at the interface by hand. The potentials have no explicit long-range electrostatics. PET-MAD's energies favour large dipoles more than r²SCAN's do, so it probably exaggerates differences between layers. The slab's free faces can set its gap. The melt's height is fixed by an assumed volume for each oxide, which the added thickness mostly repeats.", "note": "This is one small glass. Its step scatters from glass to glass by 0.6 to 1.2 V, depending on the layer, so only the mean of many is a prediction. A state's shares are as the DFT code divides it among the atoms, and another division would give other shares.", "zero_of_the_shifts": "The blank only adds HfO₂ to HfO₂, which should shift nothing, yet its vacuum step lies 0.26 ± 0.05 V from that of the stack with no layer, for an unknown cause. So the zero of these shifts is unsure by about that much, and those from the blank were mostly more negative than the measured ones.", "threshold_shift_of_all_cells_V": {"mean": -0.851, "standard_error": 0.081, "cells": 127, "mean_from_the_stack_with_no_layer": -0.588}, "r2SCAN": {"vacuum_step_hafnia_less_silica_eV": -1.036, "slab_gap_eV": 2.724, "highest_filled_state_shares": {"Si": 0.0, "O": 0.95, "Hf": 0.04, "Sr": 0.0, "Mo": 0.0}, "lowest_empty_state_shares": {"Si": 0.01, "O": 0.36, "Hf": 0.04, "Sr": 0.01, "Mo": 0.58}, "threshold_shift_V": -0.896, "largest_force_left_eV_per_angstrom": 0.107, "dopants": {"Mo": {"effective_coordination_number": 4.2, "oxygen_bond_angstrom": 1.816, "share_of_its_oxygens_on_Si": 0.33, "share_of_its_oxygens_on_Hf": 0.22}, "Sr": {"effective_coordination_number": 5.09, "oxygen_bond_angstrom": 2.524, "share_of_its_oxygens_on_Si": 0.35, "share_of_its_oxygens_on_Hf": 0.54}}, "Si_O_Si_bridges": 43, "oxygens_on_one_Si": 10, "O_O_bonds": 0}, "structure_from_the_learned_potentials": {"cell_angstrom": [10.5, 10.5, 30.0], "elements": "Si O O O O Si Si O O O Si O Si O O Si Si O Si Si O O O O O O O Si O O Si O O O O O O O Si O Si Si O O Si O Si O O O O Si O O O O Si O O O Si O O Si O O Si O O Si Si Si O Hf Hf O O O O O O O O Hf O Hf O O O O O Hf O Hf O Hf O O O O O Hf Hf O O Hf Hf O O O O O Hf Hf O O O O Hf Hf O O O O Hf Hf O O O O Hf Hf O O Hf Hf O Hf Hf O O O Hf O O O Sr Sr Mo O Mo Sr Sr O Sr Sr O O O O O O O O", "tags": "00000101101101110010101010110010110000110110010101101101111000011010010022122212111111222121212112212111221211122211112212211211122222211221221111111111111111111111", "positions_angstrom": [[2.89, 8.423, 6.047], [7.888, 6.806, 6.395], [8.286, 2.009, 7.373], [9.665, 8.575, 5.899], [4.387, 8.602, 5.471], [9.122, 2.641, 11.91], [6.776, 9.222, 8.928], [4.208, 3.698, 9.907], [0.391, 5.678, 12.91], [8.072, 8.752, 8.064], [1.215, 8.858, 11.37], [8.958, 6.638, 10.856], [1.938, 3.24, 7.114], [7.052, 0.016, 9.843], [7.537, 1.826, 15.269], [8.438, 5.242, 10.097], [1.843, 8.073, 8.588], [3.144, 2.26, 6.634], [7.312, 7.13, 11.029], [1.388, 6.0, 6.588], [5.81, 2.026, 10.849], [4.971, 0.527, 5.882], [2.392, 9.186, 12.457], [1.742, 9.541, 5.689], [8.861, 3.879, 10.852], [8.966, 5.626, 8.583], [6.877, 5.608, 10.524], [9.074, 2.197, 14.957], [0.643, 9.047, 8.047], [0.4, 2.81, 6.81], [0.723, 1.257, 10.257], [2.182, 4.626, 6.351], [4.585, 8.407, 13.577], [9.272, 2.91, 13.485], [7.006, 9.18, 5.636], [5.868, 2.868, 6.326], [1.496, 6.551, 8.12], [10.315, 5.756, 6.291], [2.977, 8.089, 13.568], [6.482, 8.061, 10.013], [8.16, 8.385, 6.47], [6.724, 0.754, 11.256], [8.093, 1.416, 11.768], [10.125, 0.452, 6.419], [8.85, 5.644, 6.96], [2.259, 1.838, 10.415], [0.329, 9.528, 6.509], [1.962, 8.039, 10.176], [4.987, 1.571, 8.385], [0.061, 2.093, 11.46], [2.846, 6.572, 12.947], [9.874, 1.693, 7.391], [0.757, 10.234, 10.698], [6.03, 10.343, 12.373], [2.157, 7.042, 5.611], [7.478, 7.7, 12.511], [5.375, 9.884, 13.832], [2.142, 4.464, 11.294], [0.003, 8.216, 12.161], [5.635, 9.435, 7.801], [4.702, 1.822, 6.793], [6.578, 3.609, 8.687], [3.113, 8.473, 7.664], [1.938, 5.221, 12.743], [4.534, 10.132, 18.448], [1.97, 3.516, 8.699], [2.64, 3.418, 10.154], [10.328, 1.296, 8.876], [8.047, 4.34, 6.496], [5.417, 2.732, 9.468], [7.188, 3.207, 7.218], [5.518, 9.542, 6.188], [3.532, 2.134, 22.701], [0.031, 0.664, 24.094], [8.633, 4.542, 17.217], [7.027, 2.134, 22.706], [5.276, 4.622, 24.471], [5.282, 7.063, 24.522], [3.174, 7.798, 18.609], [5.283, 9.871, 24.467], [8.704, 3.529, 20.944], [5.34, 7.121, 16.956], [7.25, 1.126, 18.54], [5.22, 8.292, 18.555], [5.695, 0.648, 20.624], [10.48, 4.539, 20.393], [0.028, 4.662, 22.514], [0.026, 7.385, 22.709], [0.037, 9.913, 22.51], [1.736, 0.264, 19.552], [1.784, 9.868, 24.465], [8.602, 7.498, 19.073], [3.529, 4.663, 22.515], [5.533, 5.222, 17.68], [0.029, 2.137, 22.708], [0.21, 9.739, 20.295], [1.832, 8.49, 20.94], [3.53, 7.383, 22.711], [8.777, 4.622, 24.469], [8.761, 8.737, 20.84], [7.034, 7.381, 22.702], [7.549, 10.411, 20.195], [3.103, 6.984, 20.36], [9.084, 6.457, 17.424], [1.784, 1.81, 24.517], [3.532, 0.664, 24.092], [7.237, 4.865, 20.49], [8.776, 7.066, 24.529], [2.219, 8.442, 14.925], [10.23, 8.69, 18.618], [9.39, 0.69, 20.02], [3.536, 9.908, 22.51], [7.03, 5.915, 24.098], [8.778, 3.252, 22.996], [6.839, 4.839, 16.216], [4.756, 3.28, 17.87], [1.622, 5.702, 19.966], [9.006, 6.033, 20.381], [7.029, 0.666, 24.096], [8.779, 8.502, 22.994], [5.653, 3.531, 20.812], [1.777, 4.618, 24.47], [8.784, 9.874, 24.462], [4.81, 8.38, 20.637], [3.671, 10.49, 20.21], [1.779, 8.499, 22.993], [1.562, 3.264, 20.808], [3.724, 1.951, 19.775], [7.225, 9.008, 18.684], [5.277, 1.815, 24.524], [5.279, 3.254, 22.996], [5.283, 8.5, 22.995], [1.773, 7.06, 24.523], [7.03, 9.911, 22.513], [0.025, 5.914, 24.099], [5.772, 2.232, 19.266], [4.242, 5.46, 19.453], [1.78, 3.252, 22.994], [3.527, 5.913, 24.101], [9.366, 7.7, 14.598], [8.778, 1.814, 24.523], [7.031, 4.659, 22.514], [3.036, 3.823, 19.506], [7.118, 3.982, 18.643], [10.015, 0.899, 15.305], [2.35, 4.164, 13.909], [0.47, 1.847, 17.882], [6.442, 6.957, 14.715], [2.292, 4.142, 15.88], [2.073, 3.792, 17.826], [9.389, 6.831, 13.108], [5.271, 2.417, 15.511], [1.804, 0.496, 14.2], [3.923, 4.848, 16.061], [1.267, 7.549, 16.996], [8.016, 10.242, 16.444], [1.041, 5.352, 15.964], [4.34, 0.524, 14.307], [2.205, 2.333, 15.773], [9.603, 3.322, 16.024], [6.664, 6.463, 19.187], [8.317, 5.532, 13.504], [9.934, 3.89, 18.615], [6.478, 9.442, 14.913]]}, "structure_after_r2SCAN": {"cell_angstrom": [10.5, 10.5, 30.0], "elements": "Si O O O O Si Si O O O Si O Si O O Si Si O Si Si O O O O O O O Si O O Si O O O O O O O Si O Si Si O O Si O Si O O O O Si O O O O Si O O O Si O O Si O O Si O O Si Si Si O Hf Hf O O O O O O O O Hf O Hf O O O O O Hf O Hf O Hf O O O O O Hf Hf O O Hf Hf O O O O O Hf Hf O O O O Hf Hf O O O O Hf Hf O O O O Hf Hf O O Hf Hf O Hf Hf O O O Hf O O O Sr Sr Mo O Mo Sr Sr O Sr Sr O O O O O O O O", "tags": "00000101101101110010101010110010110000110110010101101101111000011010010022122212111111222121212112212111221211122211112212211211122222211221221111111111111111111111", "positions_angstrom": [[2.89, 8.423, 6.047], [7.888, 6.806, 6.395], [8.286, 2.009, 7.373], [9.665, 8.575, 5.899], [4.387, 8.602, 5.471], [9.176, 2.678, 11.828], [6.776, 9.222, 8.928], [4.231, 3.704, 9.891], [0.455, 5.678, 12.871], [8.072, 8.752, 8.064], [1.238, 8.906, 11.355], [9.002, 6.676, 10.806], [1.938, 3.24, 7.114], [7.072, 0.041, 9.793], [7.654, 1.978, 15.199], [8.448, 5.274, 10.088], [1.843, 8.073, 8.588], [3.144, 2.26, 6.634], [7.365, 7.175, 11.016], [1.388, 6.0, 6.588], [5.871, 2.062, 10.847], [4.971, 0.527, 5.882], [2.439, 9.273, 12.392], [1.742, 9.541, 5.689], [8.871, 3.884, 10.764], [8.966, 5.626, 8.583], [6.904, 5.65, 10.548], [9.188, 2.33, 14.865], [0.643, 9.047, 8.047], [0.4, 2.81, 6.81], [0.763, 1.279, 10.229], [2.182, 4.626, 6.351], [4.643, 8.494, 13.499], [9.322, 3.006, 13.379], [7.006, 9.18, 5.636], [5.868, 2.868, 6.326], [1.496, 6.551, 8.12], [10.315, 5.756, 6.291], [3.037, 8.172, 13.49], [6.487, 8.076, 10.016], [8.16, 8.385, 6.47], [6.796, 0.781, 11.209], [8.188, 1.42, 11.689], [10.125, 0.452, 6.419], [8.85, 5.644, 6.96], [2.314, 1.832, 10.388], [0.329, 9.528, 6.509], [1.966, 8.063, 10.17], [4.987, 1.571, 8.385], [0.134, 2.181, 11.393], [2.878, 6.663, 12.854], [9.874, 1.693, 7.391], [0.73, 10.266, 10.694], [6.113, 10.375, 12.322], [2.157, 7.042, 5.611], [7.572, 7.802, 12.462], [5.435, 9.963, 13.774], [2.172, 4.532, 11.212], [0.048, 8.237, 12.158], [5.635, 9.435, 7.801], [4.702, 1.822, 6.793], [6.578, 3.609, 8.687], [3.113, 8.473, 7.664], [2.017, 5.277, 12.67], [4.642, 10.334, 18.219], [1.97, 3.516, 8.699], [2.666, 3.428, 10.137], [10.328, 1.296, 8.876], [8.047, 4.34, 6.496], [5.43, 2.729, 9.462], [7.188, 3.207, 7.218], [5.518, 9.542, 6.188], [3.66, 2.321, 22.48], [0.16, 0.851, 23.873], [8.782, 4.709, 17.053], [7.156, 2.321, 22.484], [5.405, 4.808, 24.249], [5.411, 7.25, 24.3], [3.268, 8.009, 18.402], [5.412, 10.058, 24.246], [8.833, 3.718, 20.727], [5.424, 7.268, 16.768], [7.381, 1.288, 18.368], [5.319, 8.49, 18.324], [5.8, 0.836, 20.432], [10.614, 4.733, 20.185], [0.157, 4.849, 22.292], [0.154, 7.572, 22.487], [0.165, 10.1, 22.288], [1.846, 0.462, 19.348], [1.912, 10.055, 24.243], [8.71, 7.68, 18.888], [3.657, 4.85, 22.294], [5.665, 5.382, 17.488], [0.158, 2.324, 22.486], [0.322, 9.938, 20.086], [1.945, 8.691, 20.718], [3.658, 7.57, 22.49], [8.906, 4.808, 24.248], [8.884, 8.907, 20.632], [7.162, 7.568, 22.481], [7.658, 10.584, 20.022], [3.226, 7.193, 20.144], [9.292, 6.604, 17.289], [1.912, 1.997, 24.296], [3.661, 0.851, 23.871], [7.379, 5.044, 20.283], [8.904, 7.253, 24.307], [2.294, 8.553, 14.846], [10.296, 8.929, 18.391], [9.49, 0.882, 19.885], [3.664, 10.095, 22.289], [7.158, 6.102, 23.876], [8.906, 3.438, 22.775], [7.011, 5.049, 16.04], [4.913, 3.439, 17.646], [1.758, 5.896, 19.777], [9.142, 6.221, 20.189], [7.157, 0.853, 23.875], [8.908, 8.688, 22.772], [5.74, 3.739, 20.588], [1.906, 4.805, 24.248], [8.912, 10.061, 24.24], [4.937, 8.572, 20.398], [3.785, 10.674, 19.991], [1.907, 8.686, 22.772], [1.691, 3.452, 20.6], [3.842, 2.133, 19.553], [7.322, 9.181, 18.506], [5.406, 2.002, 24.302], [5.407, 3.44, 22.774], [5.411, 8.686, 22.773], [1.902, 7.247, 24.302], [7.159, 10.098, 22.291], [0.153, 6.101, 23.878], [5.9, 2.404, 19.062], [4.383, 5.688, 19.229], [1.909, 3.439, 22.772], [3.655, 6.1, 23.879], [9.38, 7.639, 14.57], [8.906, 2.001, 24.302], [7.159, 4.846, 22.293], [3.208, 4.026, 19.383], [7.264, 4.139, 18.452], [10.127, 1.032, 15.212], [2.519, 4.205, 13.772], [0.667, 2.034, 17.704], [6.529, 7.075, 14.598], [2.462, 4.289, 15.755], [2.263, 4.027, 17.677], [9.464, 6.826, 13.055], [5.385, 2.591, 15.28], [1.92, 0.597, 14.167], [4.111, 4.993, 15.827], [1.315, 7.658, 16.872], [8.129, 10.39, 16.339], [1.225, 5.512, 15.736], [4.412, 0.624, 14.208], [2.337, 2.477, 15.674], [9.753, 3.488, 15.86], [6.821, 6.631, 18.961], [8.329, 5.548, 13.313], [10.094, 4.045, 18.424], [6.536, 9.545, 14.861]]}, "run_times": ["melt and quench of 2 cells with the learned potential PET-MAD, 64 runs (164 atoms): 2,013 to 4,847 s each on 4 vCPUs (AMD EPYC, Intel Xeon).", "r²SCAN relaxation, 128 runs (164 atoms): 104 to 1,006 s each on 16 vCPUs (AMD EPYC, Intel Xeon).", "HSE06 single point, 4 runs (164 atoms): 482 to 941 s each on 16 vCPUs (AMD EPYC, Intel Xeon)."]}